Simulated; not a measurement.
{"formula": "Rb4Fe2O5", "space_group": "C2/c", "property": "phonon spectrum", "method": {"name": "harmonic phonons by finite displacements in r²SCAN+U", "program": "The DFT code for the forces and phonopy 4.13 for the interpolation, with our own scripts for the force constants and sums", "known_error": "In our tests of r²SCAN on magnetic insulators, mostly with a U, the highest optical frequency at Γ, without any longitudinal shift, was typically 1% from the measured one and at worst 35% (17 crystals), and the entropy, which lacks the spins' part, up to 22% too low (4)."}, "notes": ["The force constants are from frozen waves at 6 distinct wavevectors, on a superlattice that is at least 14 Å across.", "The LO–TO splitting is from Born charges and ε∞ found by perturbation theory with PBEsol+U, on the crystal as relaxed in PBEsol+U, with a U of 3.5 eV on Fe, so the longitudinal modes and the highest frequency are less sure than the rest.", "The optical frequencies at Γ are without the shift of the longitudinal modes.", "The sums over the modes are given whether or not the crystal survives to each temperature, and leave out anharmonicity, thermal expansion and the spins' part.", "An instability between the calculated wavevectors could be missed, as could a weak one to a uniform strain.", "The Debye temperature is that of a Debye spectrum with the same mean frequency, and can lie far from the usual one, which rests on the sound waves.", "The dispersion's lines are in the reciprocal axes of the conventional cell, and run from Γ up to the wave that doubles the primitive cell. A point with * is interpolated, which is least sure for the lowest branches, and can make a real mode imaginary. At ζ = 0 the longitudinal modes have their shift for that direction.", "Wavevectors q are in the reciprocal axes of the conventional cell. After ≡ comes the shortest equivalent one.", "The remaining notes are on the crystal's structure and ground state.", "In our tests on oxides, the gap in r²SCAN with a U missed measured ones by 0.5 eV on average, and was about as often too wide as too narrow.", "r²SCAN+U can choose the wrong magnetic order, or give one to a crystal that really has none."], "caution": "The crystal's structure or ground state is in some doubt; see the notes after the results.", "values": {"has_imaginary_modes": false, "highest_frequency_cm-1": 765, "optical_frequencies_at_gamma_cm-1": [33, 44, 54, 59, 65, 68, 68, 71, 74, 76, 77, 78, 78, 89, 91, 92, 93, 94, 98, 100, 105, 107, 113, 128, 129, 133, 137, 138, 139, 143, 146, 160, 169, 188, 190, 200, 222, 228, 228, 237, 243, 252, 253, 263, 269, 292, 298, 319, 369, 413, 416, 474, 504, 511, 512, 568, 576, 638, 653, 657, 701, 716, 752], "highest_longitudinal_frequency_at_gamma_cm-1": 759, "frequencies_at_zone_boundary_cm-1": {"q = (1/2, 1/2, 1/2)": [24, 39, 48, 48, 55, 62, 66, 66, 67, 69, 70, 75, 76, 79, 79, 84, 85, 89, 90, 94, 96, 102, 103, 105, 107, 113, 124, 127, 131, 134, 136, 141, 141, 148, 168, 171, 175, 190, 200, 212, 220, 232, 242, 246, 258, 259, 265, 268, 298, 299, 315, 359, 411, 412, 479, 514, 520, 531, 575, 591, 642, 656, 671, 696, 716, 751], "q = (1, 0, 0) ≡ (0, 1, 0)": [27, 29, 36, 40, 48, 55, 57, 60, 62, 65, 70, 71, 74, 78, 81, 85, 87, 88, 90, 98, 99, 100, 101, 105, 109, 114, 130, 130, 131, 132, 133, 141, 143, 153, 167, 168, 187, 191, 200, 228, 231, 231, 240, 241, 251, 253, 264, 272, 298, 308, 319, 369, 414, 416, 475, 504, 510, 513, 568, 580, 638, 653, 700, 710, 716, 765], "q = (1/2, 1/2, 0)": [31, 46, 47, 50, 55, 60, 64, 64, 67, 70, 74, 75, 79, 79, 82, 84, 85, 90, 90, 95, 96, 98, 106, 106, 108, 110, 115, 115, 130, 133, 144, 146, 149, 152, 155, 156, 190, 197, 211, 212, 228, 230, 236, 237, 254, 255, 260, 275, 299, 299, 339, 348, 413, 414, 496, 497, 524, 531, 574, 576, 650, 664, 671, 684, 739, 742], "q = (0, 0, 1/2)": [40, 40, 48, 48, 54, 54, 67, 67, 70, 70, 75, 75, 77, 77, 80, 80, 87, 87, 92, 92, 97, 97, 107, 107, 110, 110, 118, 118, 132, 132, 145, 145, 150, 150, 157, 157, 194, 194, 211, 211, 228, 228, 237, 237, 257, 257, 262, 262, 299, 299, 343, 343, 413, 413, 500, 500, 531, 531, 575, 575, 656, 656, 676, 676, 741, 741], "q = (1, 0, 1/2) ≡ (0, 1, 1/2)": [48, 48, 52, 52, 58, 58, 61, 61, 65, 65, 71, 71, 76, 76, 82, 82, 92, 92, 96, 96, 101, 101, 105, 105, 108, 108, 116, 116, 129, 129, 146, 146, 149, 149, 153, 153, 194, 194, 211, 211, 229, 229, 234, 234, 256, 256, 269, 269, 299, 299, 342, 342, 413, 413, 497, 497, 522, 522, 576, 576, 664, 664, 674, 674, 741, 741]}, "dispersion_cm-1": {"(ζ, 0, 0)": {"ζ = 0": [0, 0, 0, 33, 44, 54, 59, 65, 68, 71, 71, 74, 76, 77, 78, 78, 89, 91, 92, 93, 94, 98, 105, 107, 110, 113, 129, 130, 133, 137, 139, 143, 146, 155, 160, 169, 188, 190, 205, 222, 228, 230, 237, 243, 253, 254, 269, 275, 292, 298, 319, 369, 413, 416, 488, 511, 512, 534, 568, 576, 651, 653, 657, 701, 728, 752], "ζ = 1/2*": [32, 45, 48, 51, 55, 62, 63, 65, 66, 68, 73, 76, 77, 79, 79, 83, 86, 89, 91, 94, 98, 101, 104, 107, 108, 109, 114, 115, 130, 130, 143, 146, 150, 152, 155, 157, 192, 193, 212, 213, 227, 230, 236, 239, 254, 255, 261, 275, 299, 299, 340, 347, 413, 414, 497, 497, 523, 532, 574, 575, 648, 665, 671, 684, 738, 742], "ζ = 1": [27, 29, 36, 40, 48, 55, 57, 60, 62, 65, 70, 71, 74, 78, 81, 85, 87, 88, 90, 98, 99, 100, 101, 105, 109, 114, 130, 130, 131, 132, 133, 141, 143, 153, 167, 168, 187, 191, 200, 228, 231, 231, 240, 241, 251, 253, 264, 272, 298, 308, 319, 369, 414, 416, 475, 504, 510, 513, 568, 580, 638, 653, 700, 710, 716, 765]}, "(0, ζ, 0)": {"ζ = 0": [0, 0, 0, 33, 44, 54, 59, 65, 68, 68, 71, 74, 76, 77, 78, 78, 89, 92, 93, 94, 95, 98, 100, 105, 110, 122, 128, 129, 133, 138, 138, 139, 143, 160, 169, 171, 188, 190, 200, 222, 228, 228, 237, 243, 252, 253, 263, 269, 298, 305, 322, 369, 413, 416, 474, 504, 511, 512, 570, 576, 638, 653, 701, 707, 716, 759], "ζ = 1/2*": [16, 21, 33, 39, 44, 51, 59, 61, 64, 65, 72, 73, 73, 78, 80, 83, 87, 90, 91, 96, 98, 99, 101, 105, 110, 117, 129, 131, 132, 134, 136, 141, 143, 159, 165, 168, 187, 191, 200, 224, 229, 231, 240, 242, 252, 252, 264, 271, 298, 307, 320, 369, 413, 416, 474, 503, 511, 512, 569, 578, 638, 653, 700, 709, 716, 762], "ζ = 1": [27, 29, 36, 40, 48, 55, 57, 60, 62, 65, 70, 71, 74, 78, 81, 85, 87, 88, 90, 98, 99, 100, 101, 105, 109, 114, 130, 130, 131, 132, 133, 141, 143, 153, 167, 168, 187, 191, 200, 228, 231, 231, 240, 241, 251, 253, 264, 272, 298, 308, 319, 369, 414, 416, 475, 504, 510, 513, 568, 580, 638, 653, 700, 710, 716, 765]}, "(0, 0, ζ)": {"ζ = 0": [0, 0, 0, 37, 44, 54, 59, 65, 68, 68, 71, 74, 76, 77, 78, 78, 90, 91, 92, 93, 94, 98, 105, 107, 107, 113, 129, 130, 133, 137, 139, 143, 146, 157, 160, 169, 188, 190, 204, 222, 228, 230, 237, 243, 252, 253, 269, 275, 292, 298, 319, 369, 413, 416, 492, 511, 512, 530, 568, 576, 652, 653, 657, 701, 728, 752], "ζ = 1/4*": [22, 28, 38, 48, 51, 53, 56, 62, 68, 70, 72, 72, 74, 79, 79, 82, 86, 87, 93, 96, 96, 100, 103, 105, 107, 113, 123, 124, 134, 136, 142, 145, 150, 151, 159, 161, 185, 200, 204, 219, 229, 229, 235, 240, 256, 257, 259, 274, 286, 312, 319, 362, 413, 415, 494, 508, 520, 532, 571, 576, 654, 657, 660, 693, 732, 749], "ζ = 1/2": [40, 40, 48, 48, 54, 54, 67, 67, 70, 70, 75, 75, 77, 77, 80, 80, 87, 87, 92, 92, 97, 97, 107, 107, 110, 110, 118, 118, 132, 132, 145, 145, 150, 150, 157, 157, 194, 194, 211, 211, 228, 228, 237, 237, 257, 257, 262, 262, 299, 299, 343, 343, 413, 413, 500, 500, 531, 531, 575, 575, 656, 656, 676, 676, 741, 741]}}, "density_of_states": {"bin_width_cm-1": 40, "percent_of_modes": [3, 19, 19, 13, 4, 8, 7, 4, 2, 0, 3, 0, 4, 2, 3, 0, 4, 2, 3, 0]}, "mean_frequency_cm-1": 237, "mean_frequency_by_element_cm-1": {"Rb": 85, "Fe": 267, "O": 346}, "debye_temperature_of_the_mean_frequency_K": 454, "widest_gap_cm-1": 58, "branch_groups": [{"branches": 52, "range_cm-1": [0, 369], "kinetic_energy_percent": {"Rb": 46, "O": 35, "Fe": 19}}, {"branches": 2, "range_cm-1": [409, 416], "kinetic_energy_percent": {"O": 88, "Fe": 12}}, {"branches": 4, "range_cm-1": [474, 553], "kinetic_energy_percent": {"O": 77, "Fe": 23}}, {"branches": 2, "range_cm-1": [568, 591], "kinetic_energy_percent": {"O": 88, "Fe": 12}}, {"branches": 6, "range_cm-1": [638, 765], "kinetic_energy_percent": {"O": 85, "Fe": 15}}], "zero_point_energy_meV_per_atom": 44.0, "vibrational_free_energy_meV_per_atom": {"50 K": 43, "100 K": 39, "200 K": 19, "298 K": -10, "600 K": -138, "1000 K": -366}, "vibrational_entropy_J_per_K_mol_atoms": {"50 K": 4.9, "100 K": 12.6, "200 K": 24.1, "298 K": 32.2, "600 K": 48.3, "1000 K": 60.7}, "isochoric_heat_capacity_J_per_K_mol_atoms": {"50 K": 8.1, "100 K": 14.0, "200 K": 19.2, "298 K": 21.5, "600 K": 23.9, "1000 K": 24.5}, "isochoric_specific_heat_at_298_K_J_per_g_K": 0.444, "mean_on_site_force_constant_N_per_m": {"Rb": 43, "Fe": 338, "O": 155}, "rms_displacement_along_one_axis_at_298_K_Å": {"Rb": 0.143, "Fe": 0.105, "O": 0.141}, "rms_displacement_along_one_axis_at_0_K_Å": {"Rb": 0.052, "Fe": 0.044, "O": 0.07}, "rms_displacement_by_axis_at_298_K_Å": {"Rb": {"a": 0.139, "b": 0.138, "c": 0.147}, "Fe": {"a": 0.113, "b": 0.096, "c": 0.113}, "O": {"a": 0.146, "b": 0.137, "c": 0.144}}}, "structure": {"cell": {"a": 7.122, "b": 17.53, "c": 7.255, "beta": 104.42}, "sites": [["Rb", "4e", 0, 0.0216, 0.25], ["Rb", "4e", 0, 0.4632, 0.25], ["Rb", "8f", 0.1466, 0.3211, 0.6133], ["Fe", "8f", 0.1494, 0.1549, 0.9032], ["O", "4c", 0.25, 0.25, 0], ["O", "8f", 0.1284, 0.1481, 0.6324], ["O", "8f", 0.2172, 0.4228, 0.9578]], "relaxed_in": "r²SCAN+U (U = 2.5 eV on Fe)", "starting_structure": "a calculated one from the Materials Project"}, "ground_state": {"method": "r²SCAN+U", "program": "dft", "energy_above_hull_meV_per_atom": 0, "magnetic_order": "antiferromagnetic"}, "notes_on_the_results": {"notes": ["The zone's boundary is listed only where a wave doubles the cell. The softest mode there has 61% of its kinetic energy on Rb, 21% on Fe and 18% on O.", "The forces are those of its calculated antiferromagnetic order at 0 K.", "The remaining notes are on the crystal's structure and ground state.", "Learned potentials relaxed some other structures of this formula and put them higher, and DFT didn't calculate them, so one may still be lower."]}, "run_times": {"this_property": ["r²SCAN+U single point, 161 runs (spin-polarised): from 24 s (22 atoms, 48 k-points) to 70 s (44 atoms, 24 k-points) on 16 vCPUs (AMD EPYC), summing to 2.2 h.", "PBEsol+U single point (22 atoms, 24 k-points, spin-polarised): 32 s on 4 vCPUs (AMD EPYC).", "PBEsol+U single point (22 atoms, 108 k-points, spin-polarised): 38 s on 16 vCPUs (AMD EPYC).", "PBEsol+U relaxation (22 atoms, 24 k-points, spin-polarised, 5 steps): 21 s on 16 vCPUs (AMD EPYC).", "PBEsol+U single point with band energies, 2 runs (22 atoms, 108 k-points, spin-polarised): 43 s (bands at 27 k-points) and 57 s (bands at 81 k-points) on 16 vCPUs (AMD EPYC).", "PBEsol+U DFPT permittivity and Born charges with their ground state (22 atoms, 36 k-points, further k-points of its own for the field's response, spin-polarised): 63 s on 16 vCPUs (AMD EPYC).", "phonopy, phonon spectrum and thermal properties from given force constants (22 atoms): 8 s on 4 vCPUs (AMD EPYC).", "phonopy, phonon density of states from given force constants (22 atoms): 4 s on 4 vCPUs (AMD EPYC).", "phonopy, phonon dispersion from given force constants (22 atoms): 1 s on 4 vCPUs (AMD EPYC).", "Together these used 35 vCPU-hours."]}}